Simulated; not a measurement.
{"series": "Permittivity and gap: Ruddlesden–Popper A₃Ti₂O₇, as a (001) film at +2% biaxial strain", "what_changes": "A", "about": "These values are gathered from the members' own records, and the series may have further members that aren't given here. A pair of members is compared in the methods that have both. The methods disagree on it if two put it in opposite orders, each by more than any stated margin, and it's otherwise too close to tell if one is within that margin. Signs are counted likewise. A percentage is null where the mean size is within the margin. Agreement between methods doesn't show that they're right.", "quantities": [{"quantity": "1000 over the static permittivity normal to the film", "methods_and_checks": ["DFT in VASP at 0 K, in small ordered cells, from structures that the learned potential PET-MAD proposed. Each functional has its own relaxations. A ferroelectric cell's permittivity is that of one frozen domain. So a dopant or strain that makes it more polar can lower it here, and yet raise it at room temperature, by bringing the Curie point nearer. No such permittivity has a check against measurements. Of the checks against measurements that bear on such cells, r²SCAN+rVV10 passed 2 and missed 3, as the members' records say."], "members": [{"member": "Ba", "note": "By formal charges, its ions' shifts give a polarisation in µC/cm² of 21.1 in r²SCAN+rVV10, 21.2 in PBEsol and 17.8 in the LDA. Its own record lists a doubt.", "r²SCAN+rVV10": 43.0, "PBEsol": 41.2, "LDA": 43.1}, {"member": "Ca", "note": "By formal charges, its ions' shifts give a polarisation in µC/cm² of 21.2 in r²SCAN+rVV10, 24.1 in PBEsol and 21 in the LDA. Its own record lists a doubt.", "r²SCAN+rVV10": 44.1, "PBEsol": 43.1, "LDA": 45.5}, {"member": "Sr", "note": "By formal charges, its ions' shifts give a polarisation in µC/cm² of 12.8 in r²SCAN+rVV10, 15.8 in PBEsol and 12 in the LDA. Its own record lists a doubt.", "r²SCAN+rVV10": 42.4, "PBEsol": 41.2, "LDA": 43.7}], "agreement": {"margin": 0.5, "all methods": {"on_each_member's_sign": {"agree": 3, "disagree": 0}, "on_each_pair's_order": {"agree": 2, "disagree": 1}}, "PBEsol against r²SCAN+rVV10": {"on_each_member's_sign": {"agree": 3, "disagree": 0}, "on_each_pair's_order": {"agree": 2, "disagree": 0, "too_close_to_tell": 1}, "mean_difference": -1.33, "mean_absolute_difference_as_percent_of_the_mean_size": 3.1, "mean_absolute_difference_in_changes_between_members_as_percent_of_their_mean_size": 47.1}, "LDA against r²SCAN+rVV10": {"on_each_member's_sign": {"agree": 3, "disagree": 0}, "on_each_pair's_order": {"agree": 2, "disagree": 1}, "mean_difference": 0.933, "mean_absolute_difference_as_percent_of_the_mean_size": 2.2, "mean_absolute_difference_in_changes_between_members_as_percent_of_their_mean_size": 76.5}}}, {"quantity": "1000 over the mean static permittivity", "methods_and_checks": ["DFT in VASP at 0 K, in small ordered cells, from structures that the learned potential PET-MAD proposed. Each functional has its own relaxations. A ferroelectric cell's permittivity is that of one frozen domain. So a dopant or strain that makes it more polar can lower it here, and yet raise it at room temperature, by bringing the Curie point nearer. No such permittivity has a check against measurements. Of the checks against measurements that bear on such cells, r²SCAN+rVV10 passed 2 and missed 3, as the members' records say."], "members": [{"member": "Ba", "note": "By formal charges, its ions' shifts give a polarisation in µC/cm² of 21.1 in r²SCAN+rVV10, 21.2 in PBEsol and 17.8 in the LDA. Its own record lists a doubt.", "r²SCAN+rVV10": 35.3, "PBEsol": 31.8, "LDA": 27.1}, {"member": "Ca", "note": "By formal charges, its ions' shifts give a polarisation in µC/cm² of 21.2 in r²SCAN+rVV10, 24.1 in PBEsol and 21 in the LDA. Its own record lists a doubt.", "r²SCAN+rVV10": 19.4, "PBEsol": 22.0, "LDA": 19.8}, {"member": "Sr", "note": "By formal charges, its ions' shifts give a polarisation in µC/cm² of 12.8 in r²SCAN+rVV10, 15.8 in PBEsol and 12 in the LDA. Its own record lists a doubt.", "r²SCAN+rVV10": 10.2, "PBEsol": 14.0, "LDA": 9.7}], "agreement": {"margin": 0.4, "all methods": {"on_each_member's_sign": {"agree": 3, "disagree": 0}, "on_each_pair's_order": {"agree": 3, "disagree": 0}}, "PBEsol against r²SCAN+rVV10": {"on_each_member's_sign": {"agree": 3, "disagree": 0}, "on_each_pair's_order": {"agree": 3, "disagree": 0}, "mean_difference": 0.967, "mean_absolute_difference_as_percent_of_the_mean_size": 15.3, "mean_absolute_difference_in_changes_between_members_as_percent_of_their_mean_size": 29.1}, "LDA against r²SCAN+rVV10": {"on_each_member's_sign": {"agree": 3, "disagree": 0}, "on_each_pair's_order": {"agree": 3, "disagree": 0}, "mean_difference": -2.77, "mean_absolute_difference_as_percent_of_the_mean_size": 14.0, "mean_absolute_difference_in_changes_between_members_as_percent_of_their_mean_size": 34.3}}}, {"quantity": "the permittivity between fields of ±1 MV/cm normal to the film", "methods_and_checks": ["DFT in VASP at 0 K, in small ordered cells, from structures that the learned potential PET-MAD proposed. Each functional has its own relaxations. Of the checks against measurements that bear on such cells, r²SCAN+rVV10 passed none and missed 1, as the members' records say."], "members": [{"member": "Ba", "note": "Its own record lists a doubt.", "r²SCAN+rVV10": 23.2, "PBEsol": 24.3, "LDA": 23.2}, {"member": "Ca", "note": "Its own record lists a doubt.", "r²SCAN+rVV10": 22.7, "PBEsol": 23.2, "LDA": 22.0}, {"member": "Sr", "note": "Its own record lists a doubt.", "r²SCAN+rVV10": 23.6, "PBEsol": 24.3, "LDA": 22.9}], "agreement": {"margin": 0.7, "all methods": {"on_each_member's_sign": {"agree": 3, "disagree": 0}, "on_each_pair's_order": {"agree": 1, "disagree": 0, "too_close_to_tell": 2}}, "PBEsol against r²SCAN+rVV10": {"on_each_member's_sign": {"agree": 3, "disagree": 0}, "on_each_pair's_order": {"agree": 1, "disagree": 0, "too_close_to_tell": 2}, "mean_difference": 0.767, "mean_absolute_difference_as_percent_of_the_mean_size": 3.3, "mean_absolute_difference_in_changes_between_members_as_percent_of_their_mean_size": null}, "LDA against r²SCAN+rVV10": {"on_each_member's_sign": {"agree": 3, "disagree": 0}, "on_each_pair's_order": {"agree": 1, "disagree": 0, "too_close_to_tell": 2}, "mean_difference": -0.467, "mean_absolute_difference_as_percent_of_the_mean_size": 2.0, "mean_absolute_difference_in_changes_between_members_as_percent_of_their_mean_size": null}}}, {"quantity": "the gap, in eV", "methods_and_checks": ["DFT in VASP at 0 K, in small ordered cells, from structures that the learned potential PET-MAD proposed. Each functional has its own relaxations, but for the hybrids and any G₀W₀, which are on the r²SCAN+rVV10 structures. Of the checks against measurements that bear on such cells, HSE06 passed 1 and missed none, as the members' records say."], "members": [{"member": "Ba", "note": "Its own record lists a doubt.", "r²SCAN+rVV10": 2.91, "PBEsol": 2.48, "LDA": 2.31, "HSE06": 4.06, "dielectric-dependent hybrid": 4.27}, {"member": "Ca", "note": "Its own record lists a doubt.", "r²SCAN+rVV10": 2.95, "PBEsol": 2.63, "LDA": 2.55, "HSE06": 4.15, "dielectric-dependent hybrid": 4.34}, {"member": "Sr", "note": "Its own record lists a doubt.", "r²SCAN+rVV10": 2.42, "PBEsol": 2.11, "LDA": 2.0, "HSE06": 3.55, "dielectric-dependent hybrid": 3.74}], "agreement": {"margin": 0.02, "all methods": {"on_each_member's_sign": {"agree": 3, "disagree": 0}, "on_each_pair's_order": {"agree": 3, "disagree": 0}}, "PBEsol against r²SCAN+rVV10": {"on_each_member's_sign": {"agree": 3, "disagree": 0}, "on_each_pair's_order": {"agree": 3, "disagree": 0}, "mean_difference": -0.353, "mean_absolute_difference_as_percent_of_the_mean_size": 12.8, "mean_absolute_difference_in_changes_between_members_as_percent_of_their_mean_size": 22.6}, "LDA against r²SCAN+rVV10": {"on_each_member's_sign": {"agree": 3, "disagree": 0}, "on_each_pair's_order": {"agree": 3, "disagree": 0}, "mean_difference": -0.473, "mean_absolute_difference_as_percent_of_the_mean_size": 17.1, "mean_absolute_difference_in_changes_between_members_as_percent_of_their_mean_size": 37.7}, "HSE06 against r²SCAN+rVV10": {"on_each_member's_sign": {"agree": 3, "disagree": 0}, "on_each_pair's_order": {"agree": 3, "disagree": 0}, "mean_difference": 1.16, "mean_absolute_difference_as_percent_of_the_mean_size": 42.0, "mean_absolute_difference_in_changes_between_members_as_percent_of_their_mean_size": 13.2}, "dielectric-dependent hybrid against r²SCAN+rVV10": {"on_each_member's_sign": {"agree": 3, "disagree": 0}, "on_each_pair's_order": {"agree": 3, "disagree": 0}, "mean_difference": 1.36, "mean_absolute_difference_as_percent_of_the_mean_size": 49.2, "mean_absolute_difference_in_changes_between_members_as_percent_of_their_mean_size": 13.2}}}]}